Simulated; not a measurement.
{"formula": "ZnAlPSe", "space_group": "R3m", "property": "point defect", "of": {"defect": "Si on Al's site"}, "method": {"name": "DD-RSH-CAM supercell at one k-point, with the atoms held where r²SCAN left them after a search in PBEsol, and corrected for its size", "program": "VASP 6.6.1, with our DFT code for the band gap and the permittivities, and pydefect 0.10.1 for the correction", "known_error": "Seventeen donors' levels were 0.19 eV from measured ones on average, but the six deeper than 0.1 eV were 0.4 off and the worst 1.7."}, "notes": ["Charges from +1 to −1 were calculated, in a supercell of 48 atoms whose images lie 10.4 Å apart. There, at one mean-value k-point, away from Γ, VASP relaxed 13 defect structures with PBEsol, and then, with r²SCAN, the best at each charge that the defect held. A relaxation stops, often at its first step in the second functional, once it is predicted to gain under 4 meV more in the first or 8 meV in the second, and that gain is counted. One that runs out of steps may have up to 50 meV left. The size correction (after Kumagai and Oba) uses a static permittivity of 9.4 to 9.6 by axis.", "VASP then ran DD-RSH-CAM on four of the defect's structures and on the perfect cell, with the atoms held. Those are the states that were stable in r²SCAN or might become so, and the hybrid hasn't tested any other charge. The valence-band top is the perfect cell's highest level, moved by r²SCAN's step from its k-point to the true top, and the gap of 3.2 eV is DD-RSH-CAM's by our DFT code. DD-RSH-CAM's share of exact exchange falls from 100% at short range to 15% at long range, which is the inverse of the crystal's electronic permittivity, and is half way between at 0.4 Å.", "Only the nearest neighbours are listed, so longer bonds may be left out.", "The remaining notes are on the crystal's structure and ground state.", "The gap in r²SCAN is typically 20 to 30% too narrow, by our tests."], "caution": "Some of these results are doubtful; see the notes after them.", "values": {"host_band_gap_eV": 3.22, "stable_charges": null, "transition_levels": [{"charges": "+1/-1", "above_valence_band_eV": null, "below_conduction_band_eV": null}]}, "structure": {"cell": {"a": 3.924, "c": 19.337}, "sites": [["Zn", "3a", 0, 0, 0], ["Al", "3a", 0, 0, 0.4908], ["P", "3a", 0, 0, 0.1207], ["Se", "3a", 0, 0, 0.617]], "relaxed_in": "r²SCAN", "starting_structure": "a calculated one, made by putting other elements into a structure from the Materials Project or the Crystallography Open Database and relaxing it with the learned potential PET-OMat"}, "ground_state": {"method": "r²SCAN", "program": "our DFT code", "energy_above_hull_meV_per_atom": 9, "magnetic_order": "none"}, "notes_on_the_results": {"notes": ["As the Fermi level rises through the gap, the defect's charge seems to go from +1 to −1. (+1/−1) isn't settled: at a charge of 0, the study in r²SCAN, with self-interaction taken out, traps its electron, and the hybrid binds it less than that study does, and by under 0.6 eV if at all, on a structure from that study. Whatever that state's energy, the charges +1 and −1 cross 2.80 eV above the valence-band top and 0.41 eV below the conduction-band bottom, so the donor level is at least that deep. The charge of −1 may not be stable at all, since the state at a charge of 0 may lie lower.", "Counting from the valence-band top, the study from r²SCAN's energies, in HSE06's gap of 2.9 eV, has (+1/0) at 2.44 eV; (0/−1) at 2.61 eV. That puts (+1/0) 0.47 eV and (0/−1) 0.30 eV below HSE06's conduction-band bottom. That study's energy at a charge of 0 isn't plain r²SCAN's, whose self-interaction tends to spread a carrier. The trapped electron's energy is taken from its orbital, as calculated in the same structure without that carrier. Not all of that study's levels are settled.", "At a charge of +1, it has 3 P at 2.29 Å and 1 Se at 2.37 Å, where Al had 3 P at 2.37 Å and 1 Se at 2.44 Å. At a charge of −1, it has 3 P at 2.34 Å, where Al had 3 P at 2.37 Å and 1 Se at 2.44 Å (of which 1 Se is now 3.59 Å away), and lies 1.2 Å off the site.", "With self-interaction taken out, the study in r²SCAN traps an electron 0.47 eV from the conduction-band bottom, at a charge of 0. Methods can differ by half an eV or more on such a carrier, even on one structure.", "These further numbers aren't settled. A state at a charge of 0 isn't counted, since a carrier is bound less than in r²SCAN with its self-interaction taken out. If it is counted, then by DD-RSH-CAM's own states, at +1, 0 and −1, the metastable (+1/0) lies 0.24 eV below the conduction-band bottom. At a charge of 0 another structure lies 0.12 eV lower, but there a carrier has a wide orbital, which in so small a cell gains too much by exchange with itself."]}, "run_times": {"this_property": ["Our DFT code, r²SCAN DFPT permittivity and Born charges with their ground state (4 atoms, 196 k-points, further k-points of its own for the field's response): 23 s on 4 vCPUs (AMD EPYC).", "Our DFT code, RPA@r²SCAN dielectric matrix at one q-point with its ground state (4 atoms, 4 k-points, 772 empty bands, 150 eV screening cutoff): 8 s on 4 vCPUs (AMD EPYC).", "Our DFT code, DD-RSH-CAM single point (4 atoms, 108 k-points): 16 s on 16 vCPUs (AMD EPYC).", "Our DFT code, r²SCAN single point (4 atoms, 108 k-points): 4 s on 4 vCPUs (Intel Xeon 6975P-C).", "Our DFT code, HSE06 single point (4 atoms, 108 k-points): 13 s on 16 vCPUs (AMD EPYC).", "Our DFT code, r²SCAN single point with band energies (4 atoms, 256 k-points, bands at 4 k-points): 7 s on 4 vCPUs (AMD EPYC).", "Our DFT code, r²SCAN DFPT Γ-point phonons, permittivity and Born charges with their ground state (4 atoms, 196 k-points, further k-points of its own for the field's response): 34 s on 4 vCPUs (AMD EPYC).", "pydefect, finite-size charge corrections, 17 runs: 2 to 3 s each on 4 vCPUs (AMD EPYC), summing to 39 s.", "Its runs, timed or not, include those on the perfect crystal, and the semilocal search for the defect's structures."]}}